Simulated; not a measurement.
{"formula": "Y3In", "space_group": "I4/mmm", "property": "Bader charges", "method": {"name": "r²SCAN, with Bader's analysis of the density", "program": "our DFT code", "known_error": "In our tests on over 100 crystals, our DFT code's and VASP's mean charges of an element differed by 0.01 e in the median, and by about 0.3 e at most, in perchlorates, where our DFT code's match a calculation with all the electrons."}, "notes": ["Sites are numbered by element in the order of the structure's list, and are given only where an element's atoms differ by 0.05 e or more.", "A Bader charge is not an oxidation state: in a salt it's usually smaller, and in an alloy it also counts how the atoms share the space.", "Our own script averages the atoms' charges, and gives any maximum of the density on a bond between two like atoms of a non-metal or metalloid to those atoms.", "Electrons between the atoms, as in an electride, count as an atom's unless the density has a maximum there.", "The remaining notes are on the crystal's structure and ground state.", "r²SCAN can give a metal moments that are too large, or that the real one lacks, and can choose the wrong order."], "caution": "The crystal's structure or ground state is in some doubt; see the notes after the results.", "structure": {"cell": {"a": 4.828, "c": 19.896}, "sites": [["Y", "4c", 0, 0.5, 0], ["Y", "4d", 0, 0.5, 0.25], ["Y", "4e", 0, 0, 0.1216], ["In", "4e", 0, 0, 0.3756]], "relaxed_in": "r²SCAN", "starting_structure": "a calculated one from the Alexandria database"}, "values": {"mean_charges_e": {"Y": 0.73, "In": -2.19}, "charges_of_unlike_sites_e": {"Y1": 0.73, "Y2": 0.95, "Y3": 0.52}, "mean_basin_volumes_Å3": {"Y": 24.2, "In": 43.3}}, "ground_state": {"method": "r²SCAN", "program": "our DFT code", "energy_above_hull_meV_per_atom": 62, "magnetic_order": "antiferromagnetic"}, "notes_on_the_results": {"notes": ["The remaining notes are on the crystal's structure and ground state.", "Another structure of this formula, one from the Materials Project in space group P6_3/mmc, lies 42 meV per atom below the crystal.", "In its magnetic order, a distortion shifts atoms by up to 0.01 Å, which is averaged out in the structure that is given."]}, "run_times": {"this_property": ["Our DFT code, r²SCAN single point with Bader charges (8 atoms, 400 k-points, spin-polarised): 86 s on 4 vCPUs (AMD EPYC)."]}}